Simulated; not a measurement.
{"formula": "C13H14N2O6", "space_group": "P1", "property": "band gap", "method": {"name": "HSE06, without phonons or spin–orbit coupling, but for the values that name the coupling", "program": "dft", "known_error": ""}, "notes": ["Coordinates of k are in the reciprocal axes of the conventional cell."], "values": {"band_gap_eV": 2.4, "gap_type": "direct", "valence_top_at": "zone-boundary point k = (0, 0.5, 0)", "conduction_bottom_at": "zone-boundary point k = (0, 0.5, 0)", "least_direct_gap_eV": 2.4, "band_gap_with_spin_orbit_eV": 2.4}, "structure": {"cell": {"a": 5.457, "b": 8.091, "c": 8.032, "alpha": 96.52, "beta": 107.73, "gamma": 103.75}, "sites": [["C", "1a", 0, 0, 0], ["C", "1a", 0.0169, 0.8429, 0.0499], ["C", "1a", 0.1158, 0.0606, 0.8749], ["C", "1a", 0.1549, 0.7474, 0.9797], ["C", "1a", 0.1723, 0.269, 0.6944], ["C", "1a", 0.2543, 0.9636, 0.8052], ["C", "1a", 0.274, 0.8085, 0.8595], ["C", "1a", 0.4839, 0.4227, 0.2786], ["C", "1a", 0.5248, 0.1671, 0.372], ["C", "1a", 0.5558, 0.6742, 0.5219], ["C", "1a", 0.6236, 0.3386, 0.1722], ["C", "1a", 0.6499, 0.1834, 0.2369], ["C", "1a", 0.6784, 0.5922, 0.4001], ["H", "1a", 0.0638, 0.6221, 0.4767], ["H", "1a", 0.0844, 0.167, 0.5743], ["H", "1a", 0.1016, 0.3815, 0.6687], ["H", "1a", 0.1649, 0.6241, 0.0167], ["H", "1a", 0.3448, 1.0081, 0.7096], ["H", "1a", 0.2977, 0.4425, 0.1953], ["H", "1a", 0.3831, 0.7338, 0.8062], ["H", "1a", 0.3911, 0.303, 0.7374], ["H", "1a", 0.3742, 0.837, 0.415], ["H", "1a", 0.5012, 0.5827, 0.604], ["H", "1a", 0.7062, 0.7911, 0.6102], ["H", "1a", 0.7228, 0.681, 0.3124], ["H", "1a", 0.8477, 0.2125, 0.0127], ["H", "1a", 0.9213, 0.7972, 0.1425], ["O", "1a", 0.0812, 0.2121, 0.8338], ["O", "1a", 0.3215, 0.7138, 0.4202], ["O", "1a", 0.417, 0.3004, 0.3875], ["O", "1a", 0.5034, 0.0578, 0.4632], ["O", "1a", 0.7098, 0.3997, 0.0605], ["O", "1a", 0.91, 0.5559, 0.5048], ["N", "1a", 0.7732, 0.0722, 0.1915], ["N", "1a", 0.8701, 0.1051, 0.0666]], "relaxed_in": "r²SCAN+rVV10", "starting_structure": "a measured one from the Crystallography Open Database"}, "ground_state": {"method": "r²SCAN+rVV10", "program": "dft", "energy_above_hull_meV_per_atom": 278, "band_gap_eV": 1.74, "magnetic_order": "none"}, "notes_on_the_results": {"notes": ["Spin–orbit coupling doesn't change the gap in r²SCAN on this structure, and so is taken not to change HSE06's.", "The remaining notes are on the crystal's structure and ground state.", "Its volume ends 7% smaller than in the measured structure from which it began. The calculation leaves out thermal and zero-point expansion."]}, "run_times": {"this_property": ["HSE06 single point with band energies (35 atoms, 40 k-points, bands at 4 k-points): 29 s on 16 vCPUs (AMD EPYC).", "r²SCAN single point, 2 runs (35 atoms): 9 s (40 k-points) and 14 s (140 k-points) on 16 vCPUs (AMD EPYC).", "r²SCAN single point with band energies, 2 runs (35 atoms, 40 k-points): 14 s (bands at 128 k-points) and 15 s (bands at 38 k-points) on 16 vCPUs (AMD EPYC).", "r²SCAN+SOC single point with band energies (35 atoms, 40 k-points, with a search for the band edges over many further k-points): 56 s on 16 vCPUs (AMD EPYC).", "Together these used 37 vCPU-minutes.", "Of these, the runs added for a study of the band edges with spin–orbit coupling (methods run: r²SCAN, r²SCAN+SOC) used 29 vCPU-minutes.", "A calculation may also rest on runs that weren't added for it."]}}